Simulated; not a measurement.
{"formula": "La3RuAl3Si2", "space_group": "P-62m", "property": "electric field gradients and quadrupole couplings", "method": {"name": "r²SCAN", "program": "dft", "known_error": "In our tests on 74 crystals, 83 quadrupole couplings of various elements lay typically 10% from the measured ones, and within 25% four times in five, though small ones can be far off."}, "notes": ["The gradients are for atoms at rest. Vzz is the tensor's principal value of largest size. A coupling is the size of eQVzz/h, for the isotope's tabulated quadrupole moment Q (Stone, IAEA, INDC(NDS)-0833, 2021)."], "caution": "Some of these results are doubtful; see the notes after them.", "values": {"sites": {"La": {"Vzz_1e21_V_per_m2": 5.63, "asymmetry": 0.46, "isotope": "139La", "quadrupole_coupling_size_MHz": 28.0, "highest_NQR_line_MHz": 5.87}, "Ru": {"Vzz_1e21_V_per_m2": -4.97, "asymmetry": 0.0, "isotope": "101Ru", "quadrupole_coupling_size_MHz": 55.3, "highest_NQR_line_MHz": 16.6}, "Al": {"Vzz_1e21_V_per_m2": -2.82, "asymmetry": 0.22, "Vzz_axis": "along c", "isotope": "27Al", "quadrupole_coupling_size_MHz": 9.98, "highest_NQR_line_MHz": 2.97}, "Si": {"Vzz_1e21_V_per_m2": -4.43, "asymmetry": 0.0}}}, "structure": {"cell": {"a": 7.182, "c": 4.451}, "sites": [["La", "3f", 0.4093, 0, 0], ["Ru", "1a", 0, 0, 0], ["Al", "3g", 0.7785, 0, 0.5], ["Si", "2d", "1/3", "2/3", 0.5]], "relaxed_in": "r²SCAN", "starting_structure": "a calculated one from the Alexandria database"}, "ground_state": {"method": "r²SCAN", "program": "dft", "energy_above_hull_meV_per_atom": 58, "magnetic_order": "none"}, "notes_on_the_results": {"notes": ["By Löwdin's projections, Al's p orbital along the axis of Vzz holds 0.82 electrons, and the two across it 0.65 each on average. These counts move charge from anions to cations, so they compare only between sites with like neighbours, and to about 0.03 electron. In our tests an imbalance of under 0.2 electron followed the gradient poorly.", "At La, Ru and Si, a coarser mesh of k-points may change the gradient by up to a quarter, or by 0.04 × 10²¹ V/m² where it is small."]}, "run_times": {"this_property": ["r²SCAN single point with electric field gradients (9 atoms, 2,592 k-points): 17 s on 16 vCPUs (AMD EPYC).", "r²SCAN single point with electric field gradients (9 atoms, 1,134 k-points): 31 s on 4 vCPUs (AMD EPYC).", "r²SCAN single point (9 atoms, 539 k-points): 26 s on 4 vCPUs (AMD EPYC).", "Together these used 8.3 vCPU-minutes."]}}